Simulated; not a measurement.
{"formula": "Ba2Ag4GeBi3", "space_group": "P-4m2", "property": "relaxed structure and formation energy", "method": {"name": "r²SCAN+rVV10", "program": "dft"}, "notes": ["A learned potential took the relaxation's first steps, and DFT finished it. No distortion of lower symmetry was looked for, except any that an order of spins or orbitals brings, so the crystal may be unstable against one.", "The hull is built from a list of measured and predicted phases of these elements, in the same method. Most of those were relaxed by a learned potential and then loosely by DFT, which in a few left the potential's cell as it was.", "In our tests the cohesive energies of 22 transition metals missed by 0.4 eV per atom on average, and a compound carries its elements' errors in proportion.", "Without spin–orbit coupling, which lowers free atoms of Tl, Pb, Bi and Po, the cohesive energy is too high.", "The states at the Fermi level are averaged over about 0.1 eV.", "A label such as Ag1 counts that element's sites, in the structure's order.", "Our list of phases has no other structure of this formula, so none was compared."], "structure": {"cell": {"a": 4.832, "c": 11.707}, "sites": [["Ba", "2g", 0, 0.5, 0.2499], ["Ag", "1a", 0, 0, 0], ["Ag", "1b", 0.5, 0.5, 0], ["Ag", "2g", 0, 0.5, 0.6231], ["Ge", "1c", 0.5, 0.5, 0.5], ["Bi", "1d", 0, 0, 0.5], ["Bi", "2g", 0, 0.5, 0.8637]], "relaxed_in": "r²SCAN+rVV10", "before_relaxation": {"source": "a calculated one from the Alexandria database", "space_group": "P-4m2", "cell": {"a": 4.885, "c": 12.006}, "sites": [["Ba", "2g", 0, 0.5, 0.2474], ["Ag", "1a", 0, 0, 0], ["Ag", "1b", 0.5, 0.5, 0], ["Ag", "2g", 0, 0.5, 0.6257], ["Ge", "1c", 0.5, 0.5, 0.5], ["Bi", "1d", 0, 0, 0.5], ["Bi", "2g", 0, 0.5, 0.8644]]}}, "values": {"formation_energy_eV_per_atom": -0.41, "energy_above_hull_meV_per_atom": 72, "cohesive_energy_eV_per_atom": 3.29, "band_gap_eV": 0.0, "states_at_fermi_level_per_eV_per_atom": 0.37, "unenhanced_sommerfeld_coefficient_mJ_per_K2_per_mol_of_atoms": 0.88, "density_g_per_cm3": 8.54, "volume_Å3_per_atom": 27.34, "magnetic_order": "none", "formation_energy_with_spin_orbit_eV_per_atom": -0.405, "band_gap_with_spin_orbit_eV": 0.0, "states_at_fermi_level_with_spin_orbit_per_eV_per_atom": 0.34, "dimensions_of_bonding": 3, "is_polar": false, "nearest_neighbours_Å": {"Ag–Bi": 2.81, "Ag–Ge": 2.81, "Ba–Bi": 3.67}, "neighbours": {"Ba": "6 Bi (4 at 3.67 and 2 at 3.80 Å), 8 Ag (4 at 3.73 and 4 at 3.79 Å) and 2 Ge at 3.80 Å [1 more Bi at 4.52 Å]", "Ag1 and Ag2": "4 Bi at 2.90 Å, 4 Ag at 3.42 Å and 4 Ba at 3.79 Å", "Ag3": "2 Ge at 2.81 Å, 3 Bi (2 at 2.81 and 1 at 2.82 Å) and 4 Ba at 3.73 Å", "Ge": "4 Ag at 2.81 Å, 4 Bi at 3.42 Å and 4 Ba at 3.80 Å [distorted cuboctahedron]", "Bi1": "4 Ag at 2.81 Å, 4 Ge at 3.42 Å and 4 Ba at 3.80 Å", "Bi2": "5 Ag (1 at 2.82 and 4 at 2.90 Å) and 4 Ba at 3.67 Å"}, "lowest_mixture_of_other_formulas": [{"formula": "BaBi2", "space_group": "P2_1/m", "share_of_atoms": 0.3, "formation_energy_eV_per_atom": -0.817, "structure_is_by_analogy": true}, {"formula": "BaAgBi", "space_group": "P6_3/mmc", "share_of_atoms": 0.3, "formation_energy_eV_per_atom": -0.791, "structure_is_from": "the Materials Project"}, {"formula": "Ag", "share_of_atoms": 0.3}, {"formula": "Ge", "share_of_atoms": 0.1}], "energy_above_that_mixture_meV_per_atom": 72}, "notes_on_the_results": {"notes": ["The values with spin–orbit coupling rest on a further run, with no atom moved. All the others leave it out. The coupling's change in the states at the Fermi level is only rough, above all near a band's edge, since its tetrahedra aren't corrected for the bands' curvature.", "The formation energy is relative to bcc Ba, fcc Ag, diamond Ge and rhombohedral Bi.", "No lower state came from starting with parallel spins."], "on_the_method": {"known_error": "On compounds with a large volume per atom in our tests, it missed measured formation enthalpies by 0.06 eV per atom and volumes by 1.7% on average. Its competing phases and elements may have used any of our builds. Put on one zero, their energies agreed within 0.13 meV per atom in nine of ten, but about one magnetic run in fifty ended in another state."}}, "run_times": {"relaxation_and_ground_state": ["The learned potential PET-MAD, first guess at the structure, which DFT may not use (10 atoms): 10 s on 4 vCPUs (Intel Xeon).", "r²SCAN+rVV10 single point, 5 runs (10 atoms): from 9 s (32 k-points, spin-polarised) to 26 s (300 k-points) on 4 vCPUs, summing to 96 s.", "r²SCAN+rVV10 relaxation (10 atoms, 128 k-points, 5 steps): 13 s on 16 vCPUs (AMD EPYC).", "r²SCAN+rVV10 single point with band energies (10 atoms, 192 k-points, bands at 104 k-points): 32 s on 16 vCPUs (Intel Xeon).", "r²SCAN+rVV10 single point with density of states (10 atoms, 72 k-points, 576-point k-mesh for the density of states): 11 s on 16 vCPUs (AMD EPYC).", "r²SCAN+rVV10+SOC single point with density of states (10 atoms, 72 k-points, 576-point k-mesh for the density of states): 24 s on 16 vCPUs (AMD EPYC).", "Together these used 28 vCPU-minutes."]}}